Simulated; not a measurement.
{"formula": "Li2ZrF6", "space_group": "P-31m", "property": "Seebeck coefficient against doping and temperature", "of": {"carriers": "holes"}, "method": {"name": "Boltzmann equation at a constant relaxation time, on r²SCAN's bands with spin–orbit coupling", "program": "The DFT code and BoltzTraP2 26.3.1", "known_error": "In our only tests with gaps over 1 eV in r²SCAN, on three oxides and TiCoSb, whose gaps reach 2.2 eV, it fell short of all 14 measured coefficients, typically by a third."}, "notes": ["BoltzTraP2 interpolated the bands from 76 k-points that symmetry leaves distinct, and misses further points near the edges by about 4 meV.", "Each mass is that of one parabolic band with as many holes and the same conductivity or Seebeck coefficient.", "The values without an axis are for grains of all orientations side by side.", "While one sign of carrier conducts, the coefficient depends on how the relaxation time changes with energy, and not on its length. The second set of values has scattering in proportion to the density of states, which in doped crystals missed measurements by more, nearly always falling short, and sometimes had the wrong sign.", "Doping only moves the Fermi level in the static crystal's bands, which is crude at 10²¹ per cm³. Phonon drag and polarons are left out, and whether the crystal can be so doped or so heated isn't calculated.", "The remaining notes are on the crystal's structure and ground state.", "The gap of a halide in r²SCAN is typically 25 to 35% too narrow, by our tests."], "caution": "Some of these results are doubtful; see the notes after them.", "structure": {"cell": {"a": 4.951, "c": 4.642}, "sites": [["Li", "2c", "1/3", "2/3", 0], ["Zr", "1b", 0, 0, 0.5], ["F", "6k", 0.3304, 0, 0.2431]], "relaxed_in": "r²SCAN", "starting_structure": "a measured one from the Crystallography Open Database"}, "values": {"net_doping_per_cm3": [1e+18, 1e+19, 1e+20, 1e+21], "seebeck_coefficient_microvolt_per_K": {"300 K": [884, 686, 488, 294], "600 K": [957, 759, 561, 363], "900 K": [986, 788, 590, 392]}, "seebeck_coefficient_with_scattering_by_density_of_states_microvolt_per_K": {"300 K": [786, 588, 391, 208], "600 K": [933, 734, 537, 342], "900 K": [988, 790, 592, 395]}, "seebeck_coefficient_by_axis_microvolt_per_K": {"a": {"300 K": [885, 687, 489, 293], "600 K": [962, 764, 566, 368], "900 K": [994, 796, 598, 399]}, "c": {"300 K": [883, 684, 487, 294], "600 K": [952, 754, 555, 357], "900 K": [978, 780, 582, 383]}}, "conductivity_over_relaxation_time_1e18_per_ohm_m_s": {"300 K": [0.0029, 0.029, 0.28, 2.7], "600 K": [0.0021, 0.021, 0.21, 2.0], "900 K": [0.0018, 0.018, 0.18, 1.8]}, "conductivity_over_relaxation_time_by_axis_1e18_per_ohm_m_s": {"a": {"300 K": [0.0022, 0.022, 0.22, 2.1], "600 K": [0.0016, 0.016, 0.16, 1.6], "900 K": [0.0014, 0.014, 0.14, 1.4]}, "c": {"300 K": [0.0042, 0.042, 0.42, 4.0], "600 K": [0.003, 0.03, 0.3, 3.0], "900 K": [0.0025, 0.025, 0.25, 2.5]}}, "fermi_level_below_the_valence_band_top_eV": {"300 K": [-0.2, -0.14, -0.08, -0.02], "600 K": [-0.46, -0.35, -0.23, -0.11], "900 K": [-0.74, -0.56, -0.38, -0.2]}, "conductivity_mass_in_electron_masses": {"300 K": [9.9, 9.9, 9.9, 10], "600 K": [14, 14, 14, 14], "900 K": [16, 16, 16, 16]}, "seebeck_mass_in_electron_masses": {"300 K": [21, 21, 21, 21], "600 K": [18, 18, 18, 18], "900 K": [15, 15, 15, 15]}, "highest_power_factor_over_relaxation_time_1e10_W_per_m_K2_s": {"300 K": 24, "600 K": 27, "900 K": 27}, "doping_at_that_power_factor_per_cm3": {"300 K": 1e+21, "600 K": 1e+21, "900 K": 1e+21}, "seebeck_coefficient_at_that_power_factor_microvolt_per_K": {"300 K": 294, "600 K": 363, "900 K": 392}, "gap_of_these_bands_eV": 7.48}, "ground_state": {"method": "r²SCAN", "program": "dft", "energy_above_hull_meV_per_atom": 0, "magnetic_order": "none"}, "notes_on_the_results": {"notes": ["The holes are so heavy that they may hop rather than move in bands, which the calculation assumes.", "The bands have a gap of 7.48 eV, against a gap of 7.50 eV without spin–orbit coupling.", "Within 0.3 eV of their top, the valence bands have maxima at Γ (one valley), at A (one valley, shared by 2 bands, 0.04 eV lower), at Γ (one valley, 0.06 eV lower), at A (one valley, 0.06 eV lower) and further off at other points. Valleys with a barrier of under 15 meV between them count as one.", "The highest power factor is sought among the dopings of 10¹⁷ to 10²¹ per cm³ that give the coefficient the carriers' own sign, and leave the Fermi level within 0.5 eV of the gap. At 300, 600 and 900 K it is still rising at one of those limits."]}, "run_times": {"this_property": ["r²SCAN+SOC single point with band energies, 2 runs (9 atoms, 5×5×5 k-mesh): 3 s (bands at 51 k-points) and 7 s (bands at 65 k-points) on 16 vCPUs.", "BoltzTraP2, band interpolation and Boltzmann transport (9 atoms, 14 bands, 76 irreducible k-points): 9 s on 4 vCPUs (AMD EPYC).", "BoltzTraP2, band interpolation and search for valleys (9 atoms, 14 bands, 76 irreducible k-points): 2 s on 4 vCPUs (AMD EPYC).", "Together these used 3.4 vCPU-minutes."]}}